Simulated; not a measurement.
{"formula": "Zr5Sn3Se", "space_group": "P6_3/mcm", "property": "surface energy and work function", "of": {"face": "(0 0 0 1)", "terminations": ["ZrSe (out of Zr2Se), with Zr3Sn3 at 1.51 Å beneath it as cut", "Zr (out of Zr2Se), with Zr3Sn3 at 1.51 Å beneath it as cut"]}, "method": {"name": "r²SCAN on a slab", "program": "dft", "known_error": "In our r²SCAN tests, work functions were 0.2 eV too low on average and up to 0.7 (37 faces of 16 crystals), and five elements' mean surface energies within 21% of measurement; compounds' are untested."}, "notes": ["The surface stress is rough: in our test on one face of a metal, it went from 0.8 to 1.9 N/m with the mesh and the thickness.", "The cut shares one plane's atoms unevenly between the two sides, and a face that ends in a whole plane can have very different values.", "The cut breaks 21.8 Zr–Zr (3.03 to 3.78 Å), 18.6 Zr–Sn (3.05 to 3.24 Å) and 4.7 Zr–Se (2.72 Å) bonds per nm², besides 4.7 Sn–Sn (3.52 Å) and 1.6 Se–Se (3.03 Å) contacts, for the two new faces together.", "The slab's two sides differ, so its energy and stress are their means, and any pair of numbers is in the order of the terminations.", "The slab is bare and stoichiometric. A learned potential (PET-OMat) chose its cut and starting positions, from which r²SCAN relaxed it, with its middle held. A reconstruction may have been missed, and no other thickness was tried.", "The values leave out spin–orbit coupling."], "values": {"mean_surface_energy_J_per_m2": 1.44, "work_function_eV": [3.74, 3.27], "mean_tensile_surface_stress_averaged_over_directions_N_per_m": 1.0, "outer_atoms_move_out_from_slab_middle_A": [{"Zr": -0.27, "Se": 0.2}, {"Zr": -0.32}]}, "structure": {"cell": {"a": 8.62, "c": 6.056}, "sites": [["Zr", "4d", "1/3", "2/3", 0], ["Zr", "6g", 0.2626, 0, 0.25], ["Sn", "6g", 0.6038, 0, 0.25], ["Se", "2b", 0, 0, 0]], "relaxed_in": "r²SCAN", "starting_structure": "a calculated one from the Materials Project", "slab": {"atoms": 36, "thickness_A": 12.1, "surface_cell": {"a": 8.62, "b": 8.62, "gamma": 120.0}}}, "ground_state": {"method": "r²SCAN", "program": "dft", "energy_above_hull_meV_per_atom": 0, "magnetic_order": "none"}, "notes_on_the_results": {"notes": ["Another cut of this face gives 1.46 J/m², as the mean of its two sides.", "Another cut of this face gives 1.43 J/m²."]}, "run_times": {"this_property": ["The learned potential PET-OMat, first guess at the structure, which DFT may not use (18 atoms): 9 s on 4 vCPUs (Intel Xeon).", "The learned potential PET-OMat, screening and relaxations of candidate slabs, 4 runs: from 59 s (at most 152 atoms, 1 face) to 3.4 min (at most 112 atoms, 11 faces) on 16 vCPUs (AMD EPYC), summing to 7.2 min.", "r²SCAN relaxation in a fixed cell (90 atoms, 12 k-points, cell with vacuum, 5 steps): 7 s on one H100 GPU.", "r²SCAN relaxation in a fixed cell (72 atoms, 15 k-points, cell with vacuum, 6 steps): 5.1 min on 16 vCPUs (Intel Xeon).", "r²SCAN single point, 4 runs: from 82 s (36 atoms, 308 k-points) to 2.5 min (90 atoms, 24 k-points, cell with vacuum) on 16 vCPUs (AMD EPYC), summing to 7.8 min.", "r²SCAN relaxation in a fixed cell, 3 runs (36 atoms, cell with vacuum): from 26 s (25 k-points, 4 steps) to 68 s (30 k-points, 7 steps) on 16 vCPUs (AMD EPYC), summing to 2.2 min.", "r²SCAN single point, 5 runs: from 20 s (18 atoms, 539 k-points) to 52 s (36 atoms, 63 k-points, cell with vacuum) on 16 vCPUs (AMD EPYC), summing to 3.2 min.", "Together these used 6.8 vCPU-hours and 7 s of an H100.", "These runs were for 5 cuts of its faces together."]}}